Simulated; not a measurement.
{"material": "amorphous Sc₀.₈Al₀.₂O₁.₅ on GaN", "family": "amorphous insulators on GaN and silicon carbide", "design": {"channel": "GaN", "host": "Sc", "guest": "Al", "share": 0.2, "nitrogen": 0}, "what": "one periodic stack of amorphous Sc₀.₈Al₀.₂O₁.₅ and GaN(0001), with two interfaces", "formula": "Al9Ga120Sc37H18N120O78", "method": "Quenched from the melt with the learned potential PET-MAD, and partly relaxed in r²SCAN with the channel's inner planes held. The barriers use this stack's line-up, HSE06 edges for the channel, and dielectric-dependent PBE0 edges for the vibrating glass. The channel is two mirrored halves, whose backs are capped with hydrogen and face each other across a gap.", "check_against_measurements": {"summary": "Barriers for holes were compared with 18 photoemission values from three groups, mostly of simple oxides on GaN. A change of insulator within one group's values was 0.63 eV off, against 1.03 eV for predicting no change, but among the metal oxides alone it was hardly better than predicting no change. Barriers for electrons failed the same check (1.6 eV off, no better than no change), and oxynitrides, the interface's own dipole and the other properties are unchecked.", "properties": {"barrier for holes": {"bar": "missed, with an error in a change of 0.63 eV, where 0.5 was allowed and predicting no change gives 1.03", "least_change_taken_as_resolved": "0.65 eV"}}, "failed": {"barrier for electrons": "an error in a change of 1.63 eV, against a bar of 0.50 and 1.60 for predicting no change"}}, "caveats": ["The hybrid's gaps of these glasses can miss those of real films by about 2 eV either way. Silica's is 9.9 eV against a measured 8.9 (Afanas'ev and Stesmans, 2000), and MgO's barriers on GaN are 2.3 eV for holes and 0.1 for electrons, against a measured 1.2 and 2.8 (Supardan and colleagues, 2019)."], "caution": "Some of these results are doubtful; see the notes after them.", "quench_ps": 13.8, "barriers_ev": {"electrons": 1.834, "holes": 1.049}, "r2scan_gap_at_one_k_point_ev": 2.394, "largest_force_left_ev_angstrom": 0.074, "structure_from_learned_potential": {"lattice_angstrom": [[9.567, 5.524, 0.0], [-9.567, 5.524, 0.0], [0.0, 0.0, 45.557]], "sites_fractional": [["Ga", 0.0007, 0.5037, 0.6153], ["Ga", 0.1673, 0.8417, 0.6156], ["Ga", 0.9996, 0.9994, 0.6163], ["Ga", 0.1675, 0.333, 0.6073], ["Ga", 0.3377, 0.6698, 0.6148], ["Ga", 0.3368, 0.1711, 0.6202], ["Ga", 0.5043, 0.5031, 0.6185], ["Ga", 0.6692, 0.8364, 0.6153], ["Ga", 0.5031, 0.0056, 0.6158], ["Ga", 0.6667, 0.3351, 0.6173], ["Ga", 0.8352, 0.6708, 0.6153], ["Ga", 0.8327, 0.1712, 0.6164], ["N", 0.1692, 0.6713, 0.6023], ["N", 0.336, 0.0068, 0.6026], ["N", 0.1686, 0.1661, 0.6022], ["N", 0.3363, 0.5009, 0.6018], ["N", 0.502, 0.8368, 0.6013], ["N", 0.5005, 0.3364, 0.6033], ["N", 0.6663, 0.6679, 0.6017], ["N", 0.8357, 0.0057, 0.6019], ["N", 0.6692, 0.1719, 0.6013], ["N", 0.8338, 0.5017, 0.6018], ["N", 0.9999, 0.8359, 0.6008], ["N", 0.0014, 0.3368, 0.6014], ["Ga", 0.1669, 0.6677, 0.5591], ["Ga", 0.3341, 0.0014, 0.5596], ["Ga", 0.1673, 0.1638, 0.5585], ["Ga", 0.3364, 0.5022, 0.5581], ["Ga", 0.501, 0.8346, 0.5588], ["Ga", 0.5, 0.3336, 0.5602], ["Ga", 0.6665, 0.6666, 0.5591], ["Ga", 0.8337, 0.0007, 0.5592], ["Ga", 0.6669, 0.1676, 0.559], ["Ga", 0.8325, 0.4998, 0.5591], ["Ga", 0.9997, 0.8332, 0.5586], ["Ga", 0.9979, 0.3334, 0.5579], ["N", 0.0, 0.5, 0.5448], ["N", 0.1667, 0.8333, 0.5448], ["N", 0.0, 0.0, 0.5448], ["N", 0.1667, 0.3333, 0.5448], ["N", 0.3333, 0.6667, 0.5448], ["N", 0.3333, 0.1667, 0.5448], ["N", 0.5, 0.5, 0.5448], ["N", 0.6667, 0.8333, 0.5448], ["N", 0.5, 0.0, 0.5448], ["N", 0.6667, 0.3333, 0.5448], ["N", 0.8333, 0.6667, 0.5448], ["N", 0.8333, 0.1667, 0.5448], ["Ga", 0.0, 0.5, 0.5019], ["Ga", 0.1667, 0.8333, 0.5019], ["Ga", 0.0, 0.0, 0.5019], ["Ga", 0.1667, 0.3333, 0.5019], ["Ga", 0.3333, 0.6667, 0.5019], ["Ga", 0.3333, 0.1667, 0.5019], ["Ga", 0.5, 0.5, 0.5019], ["Ga", 0.6667, 0.8333, 0.5019], ["Ga", 0.5, 0.0, 0.5019], ["Ga", 0.6667, 0.3333, 0.5019], ["Ga", 0.8333, 0.6667, 0.5019], ["Ga", 0.8333, 0.1667, 0.5019], ["N", 0.1667, 0.6667, 0.4878], ["N", 0.3333, 1.0, 0.4878], ["N", 0.1667, 0.1667, 0.4878], ["N", 0.3333, 0.5, 0.4878], ["N", 0.5, 0.8333, 0.4878], ["N", 0.5, 0.3333, 0.4878], ["N", 0.6667, 0.6667, 0.4878], ["N", 0.8333, 1.0, 0.4878], ["N", 0.6667, 0.1667, 0.4878], ["N", 0.8333, 0.5, 0.4878], ["N", 0.0, 0.8333, 0.4878], ["N", 1.0, 0.3333, 0.4878], ["Ga", 0.1667, 0.6667, 0.4449], ["Ga", 0.3333, 1.0, 0.4449], ["Ga", 0.1667, 0.1667, 0.4449], ["Ga", 0.3333, 0.5, 0.4449], ["Ga", 0.5, 0.8333, 0.4449], ["Ga", 0.5, 0.3333, 0.4449], ["Ga", 0.6667, 0.6667, 0.4449], ["Ga", 0.8333, 1.0, 0.4449], ["Ga", 0.6667, 0.1667, 0.4449], ["Ga", 0.8333, 0.5, 0.4449], ["Ga", 0.0, 0.8333, 0.4449], ["Ga", 1.0, 0.3333, 0.4449], ["N", 0.0, 0.5, 0.4308], ["N", 0.1667, 0.8333, 0.4308], ["N", 0.0, 0.0, 0.4308], ["N", 0.1667, 0.3333, 0.4308], ["N", 0.3333, 0.6667, 0.4308], ["N", 0.3333, 0.1667, 0.4308], ["N", 0.5, 0.5, 0.4308], ["N", 0.6667, 0.8333, 0.4308], ["N", 0.5, 0.0, 0.4308], ["N", 0.6667, 0.3333, 0.4308], ["N", 0.8333, 0.6667, 0.4308], ["N", 0.8333, 0.1667, 0.4308], ["Ga", 0.0, 0.5, 0.3878], ["Ga", 0.1667, 0.8333, 0.3878], ["Ga", 0.0, 0.0, 0.3878], ["Ga", 0.1667, 0.3333, 0.3878], ["Ga", 0.3333, 0.6667, 0.3878], ["Ga", 0.3333, 0.1667, 0.3878], ["Ga", 0.5, 0.5, 0.3878], ["Ga", 0.6667, 0.8333, 0.3878], ["Ga", 0.5, 0.0, 0.3878], ["Ga", 0.6667, 0.3333, 0.3878], ["Ga", 0.8333, 0.6667, 0.3878], ["Ga", 0.8333, 0.1667, 0.3878], ["N", 0.1667, 0.6667, 0.3738], ["N", 0.3333, 1.0, 0.3738], ["N", 0.1667, 0.1667, 0.3738], ["N", 0.3333, 0.5, 0.3738], ["N", 0.5, 0.8333, 0.3738], ["N", 0.5, 0.3333, 0.3738], ["N", 0.6667, 0.6667, 0.3738], ["N", 0.8333, 1.0, 0.3738], ["N", 0.6667, 0.1667, 0.3738], ["N", 0.8333, 0.5, 0.3738], ["N", 0.0, 0.8333, 0.3738], ["N", 1.0, 0.3333, 0.3738], ["H", 0.3333, 1.0, 0.3514], ["H", 0.1667, 0.1667, 0.3514], ["H", 0.3333, 0.5, 0.3514], ["H", 0.5, 0.8333, 0.3514], ["H", 0.6667, 0.6667, 0.3514], ["H", 0.6667, 0.1667, 0.3514], ["H", 0.8333, 0.5, 0.3514], ["H", 0.0, 0.8333, 0.3514], ["H", 1.0, 0.3333, 0.3514], ["Ga", 0.9988, 0.4926, 0.9992], ["Ga", 0.1633, 0.8298, 0.0004], ["Ga", 0.0009, 0.9977, 1.0], ["Ga", 0.1676, 0.3296, 0.0015], ["Ga", 0.3322, 0.6648, 0.0024], ["Ga", 0.3343, 0.168, 0.9998], ["Ga", 0.5041, 0.5031, 0.9986], ["Ga", 0.6694, 0.8336, 0.0015], ["Ga", 0.4997, 0.0008, 0.0004], ["Ga", 0.6676, 0.332, 0.999], ["Ga", 0.8317, 0.6647, 0.9973], ["Ga", 0.8316, 0.1625, 0.0026], ["N", 0.1628, 0.6627, 0.0144], ["N", 0.3307, 0.9984, 0.0134], ["N", 0.1672, 0.1637, 0.0145], ["N", 0.3356, 0.4977, 0.0145], ["N", 0.5, 0.8336, 0.0141], ["N", 0.5018, 0.3353, 0.0131], ["N", 0.6686, 0.6653, 0.0138], ["N", 0.8368, 0.998, 0.0152], ["N", 0.6651, 0.167, 0.0149], ["N", 0.8344, 0.4996, 0.0123], ["N", 0.996, 0.8289, 0.0136], ["N", 0.0014, 0.3305, 0.0146], ["Ga", 0.1656, 0.6659, 0.0571], ["Ga", 0.3329, 0.9998, 0.0567], ["Ga", 0.1667, 0.166, 0.0572], ["Ga", 0.3342, 0.4994, 0.0572], ["Ga", 0.5003, 0.8338, 0.0572], ["Ga", 0.5004, 0.334, 0.0564], ["Ga", 0.6672, 0.666, 0.0567], ["Ga", 0.8343, 0.9997, 0.0576], ["Ga", 0.6662, 0.1672, 0.0573], ["Ga", 0.8336, 0.5004, 0.0561], ["Ga", 0.9988, 0.8323, 0.0566], ["Ga", 0.0006, 0.3336, 0.0573], ["N", 0.0, 0.5, 0.0711], ["N", 0.1667, 0.8333, 0.0711], ["N", 0.0, 0.0, 0.0711], ["N", 0.1667, 0.3333, 0.0711], ["N", 0.3333, 0.6667, 0.0711], ["N", 0.3333, 0.1667, 0.0711], ["N", 0.5, 0.5, 0.0711], ["N", 0.6667, 0.8333, 0.0711], ["N", 0.5, 0.0, 0.0711], ["N", 0.6667, 0.3333, 0.0711], ["N", 0.8333, 0.6667, 0.0711], ["N", 0.8333, 0.1667, 0.0711], ["Ga", 0.0, 0.5, 0.114], ["Ga", 0.1667, 0.8333, 0.114], ["Ga", 0.0, 0.0, 0.114], ["Ga", 0.1667, 0.3333, 0.114], ["Ga", 0.3333, 0.6667, 0.114], ["Ga", 0.3333, 0.1667, 0.114], ["Ga", 0.5, 0.5, 0.114], ["Ga", 0.6667, 0.8333, 0.114], ["Ga", 0.5, 0.0, 0.114], ["Ga", 0.6667, 0.3333, 0.114], ["Ga", 0.8333, 0.6667, 0.114], ["Ga", 0.8333, 0.1667, 0.114], ["N", 0.1667, 0.6667, 0.1281], ["N", 0.3333, 1.0, 0.1281], ["N", 0.1667, 0.1667, 0.1281], ["N", 0.3333, 0.5, 0.1281], ["N", 0.5, 0.8333, 0.1281], ["N", 0.5, 0.3333, 0.1281], ["N", 0.6667, 0.6667, 0.1281], ["N", 0.8333, 1.0, 0.1281], ["N", 0.6667, 0.1667, 0.1281], ["N", 0.8333, 0.5, 0.1281], ["N", 0.0, 0.8333, 0.1281], ["N", 1.0, 0.3333, 0.1281], ["Ga", 0.1667, 0.6667, 0.171], ["Ga", 0.3333, 1.0, 0.171], ["Ga", 0.1667, 0.1667, 0.171], ["Ga", 0.3333, 0.5, 0.171], ["Ga", 0.5, 0.8333, 0.171], ["Ga", 0.5, 0.3333, 0.171], ["Ga", 0.6667, 0.6667, 0.171], ["Ga", 0.8333, 1.0, 0.171], ["Ga", 0.6667, 0.1667, 0.171], ["Ga", 0.8333, 0.5, 0.171], ["Ga", 0.0, 0.8333, 0.171], ["Ga", 1.0, 0.3333, 0.171], ["N", 0.0, 0.5, 0.1851], ["N", 0.1667, 0.8333, 0.1851], ["N", 0.0, 0.0, 0.1851], ["N", 0.1667, 0.3333, 0.1851], ["N", 0.3333, 0.6667, 0.1851], ["N", 0.3333, 0.1667, 0.1851], ["N", 0.5, 0.5, 0.1851], ["N", 0.6667, 0.8333, 0.1851], ["N", 0.5, 0.0, 0.1851], ["N", 0.6667, 0.3333, 0.1851], ["N", 0.8333, 0.6667, 0.1851], ["N", 0.8333, 0.1667, 0.1851], ["Ga", 0.0, 0.5, 0.228], ["Ga", 0.1667, 0.8333, 0.228], ["Ga", 0.0, 0.0, 0.228], ["Ga", 0.1667, 0.3333, 0.228], ["Ga", 0.3333, 0.6667, 0.228], ["Ga", 0.3333, 0.1667, 0.228], ["Ga", 0.5, 0.5, 0.228], ["Ga", 0.6667, 0.8333, 0.228], ["Ga", 0.5, 0.0, 0.228], ["Ga", 0.6667, 0.3333, 0.228], ["Ga", 0.8333, 0.6667, 0.228], ["Ga", 0.8333, 0.1667, 0.228], ["N", 0.1667, 0.6667, 0.2421], ["N", 0.3333, 1.0, 0.2421], ["N", 0.1667, 0.1667, 0.2421], ["N", 0.3333, 0.5, 0.2421], ["N", 0.5, 0.8333, 0.2421], ["N", 0.5, 0.3333, 0.2421], ["N", 0.6667, 0.6667, 0.2421], ["N", 0.8333, 1.0, 0.2421], ["N", 0.6667, 0.1667, 0.2421], ["N", 0.8333, 0.5, 0.2421], ["N", 0.0, 0.8333, 0.2421], ["N", 1.0, 0.3333, 0.2421], ["H", 0.3333, 1.0, 0.2645], ["H", 0.1667, 0.1667, 0.2645], ["H", 0.3333, 0.5, 0.2645], ["H", 0.5, 0.8333, 0.2645], ["H", 0.6667, 0.6667, 0.2645], ["H", 0.6667, 0.1667, 0.2645], ["H", 0.8333, 0.5, 0.2645], ["H", 0.0, 0.8333, 0.2645], ["H", 1.0, 0.3333, 0.2645], ["Al", 0.329, 0.4954, 0.9487], ["Al", 0.4605, 0.801, 0.789], ["O", 0.2863, 0.8777, 0.7551], ["O", 0.3346, 0.3686, 0.7182], ["O", 0.0599, 0.2224, 0.9071], ["O", 0.7367, 0.5644, 0.7105], ["O", 0.356, 0.626, 0.859], ["Sc", 0.8855, 0.6157, 0.7423], ["O", 0.3436, 0.181, 0.9585], ["O", 0.337, 0.8131, 0.7007], ["Sc", 0.6795, 0.1631, 0.8802], ["Sc", 0.8983, 0.0405, 0.8866], ["O", 0.1625, 0.3534, 0.828], ["O", 0.3585, 0.1225, 0.841], ["O", 0.8379, 0.8611, 0.7046], ["O", 0.8682, 0.0551, 0.8096], ["O", 0.5237, 0.7075, 0.8123], ["O", 0.5075, 0.0162, 0.9597], ["O", 0.5053, 0.5248, 0.6587], ["Sc", 0.1615, 0.9856, 0.8495], ["O", 0.1849, 0.5237, 0.7026], ["Al", 0.3913, 0.6782, 0.8964], ["O", 0.7014, 0.5942, 0.897], ["O", 0.0903, 0.5059, 0.8723], ["O", 0.0488, 0.5833, 0.7566], ["O", 0.5965, 0.4906, 0.8378], ["Sc", 0.4917, 0.3055, 0.8615], ["O", 0.4887, 0.0359, 0.9], ["O", 0.441, 0.4599, 0.7885], ["Sc", 0.7483, 0.1085, 0.7807], ["Sc", 0.9315, 0.2801, 0.9338], ["O", 0.8298, 0.667, 0.6556], ["O", 0.0049, 0.505, 0.6561], ["O", 0.3508, 0.3657, 0.8657], ["O", 0.0986, 0.113, 0.7848], ["O", 0.9963, 0.4644, 0.9581], ["Al", 0.7443, 0.6188, 0.8589], ["O", 0.5717, 0.3047, 0.9018], ["O", 0.8182, 0.1453, 0.9632], ["O", 0.3462, 0.6509, 0.7648], ["Sc", 0.4943, 0.1709, 0.9366], ["O", 0.8565, 0.0577, 0.7517], ["O", 0.5274, 0.0163, 0.6555], ["O", 0.1538, 0.8431, 0.6557], ["O", 0.2965, 0.7589, 0.9091], ["Sc", 0.1488, 0.6478, 0.9399], ["O", 0.6772, 0.8428, 0.6557], ["O", 0.5974, 0.9715, 0.8096], ["Sc", 0.3676, 0.5268, 0.6876], ["O", 0.8595, 0.549, 0.8539], ["O", 0.7347, 0.7843, 0.7713], ["O", 0.3311, 0.1871, 0.6594], ["Sc", 0.5099, 0.852, 0.6785], ["O", 0.735, 0.0226, 0.8626], ["O", 0.0359, 0.9984, 0.9596], ["Sc", 0.1361, 0.7753, 0.7857], ["O", 0.1898, 0.3279, 0.9602], ["Sc", 0.6877, 0.681, 0.6823], ["Sc", 0.8291, 0.5071, 0.6798], ["Al", 0.9507, 0.5225, 0.8826], ["O", 0.8486, 0.1913, 0.6567], ["O", 0.9934, 0.9904, 0.6562], ["Al", 0.3047, 0.9144, 0.8967], ["O", 0.5409, 0.132, 0.7769], ["O", 0.2019, 0.9925, 0.9095], ["O", 0.5604, 0.7825, 0.9097], ["Sc", 0.0624, 0.1609, 0.741], ["Sc", 0.6517, 0.174, 0.6853], ["O", 0.8266, 0.3476, 0.7051], ["Sc", 0.0381, 0.8841, 0.6878], ["Sc", 0.6466, 0.6133, 0.7961], ["O", 0.6421, 0.2412, 0.8409], ["O", 0.8169, 0.6636, 0.9553], ["Sc", 0.1733, 0.15, 0.936], ["O", 0.6812, 0.8451, 0.9615], ["O", 0.0062, 0.195, 0.7017], ["Sc", 0.7933, 0.4227, 0.8156], ["Sc", 0.3881, 0.4932, 0.8296], ["O", 0.1516, 0.0512, 0.715], ["Sc", 0.2372, 0.6906, 0.7341], ["Al", 0.4591, 0.0148, 0.7462], ["Sc", 0.3254, 0.4622, 0.7565], ["O", 0.3433, 0.6682, 0.6552], ["O", 0.7713, 0.5322, 0.7844], ["Sc", 0.1803, 0.3786, 0.8757], ["O", 0.2981, 0.5075, 0.9117], ["O", 0.6589, 0.3313, 0.958], ["Sc", 0.4774, 0.0619, 0.8159], ["O", 0.1185, 0.3617, 0.7632], ["O", 0.7823, 0.7597, 0.8348], ["Sc", 1.0, 0.8249, 0.9321], ["O", 0.3321, 0.8276, 0.8102], ["O", 0.8714, 0.8762, 0.9095], ["O", 0.3027, 0.6302, 0.9627], ["O", 0.7807, 0.1109, 0.9111], ["Sc", 0.6981, 0.8744, 0.7352], ["O", 0.2151, 0.8421, 0.8635], ["O", 0.992, 0.7994, 0.7606], ["Sc", 0.8546, 0.0275, 0.6783], ["Sc", 0.9918, 0.3548, 0.6883], ["Sc", 0.3422, 0.1904, 0.7012], ["Sc", 0.2135, 0.6774, 0.8431], ["Sc", 0.7017, 0.8926, 0.8305], ["O", 0.8373, 0.3646, 0.9021], ["Sc", 0.6763, 0.7118, 0.9299], ["O", 0.0764, 0.5766, 0.8108], ["O", 0.5286, 0.6941, 0.7067], ["O", 0.6767, 0.0035, 0.7016], ["Sc", 0.1748, 0.6905, 0.6738], ["Sc", 0.6358, 0.9674, 0.9379], ["O", 0.0222, 0.6852, 0.7032], ["Al", 0.0543, 0.1738, 0.8174], ["O", 0.8677, 0.319, 0.7914], ["O", 0.4998, 0.5325, 0.9576], ["O", 0.9823, 0.6404, 0.912], ["O", 0.0481, 0.0886, 0.8528], ["Al", 0.041, 0.4514, 0.7812], ["O", 0.4854, 0.125, 0.715], ["O", 0.0781, 0.8764, 0.8143], ["O", 0.6757, 0.3357, 0.6576], ["Sc", 0.7488, 0.4721, 0.925], ["O", 0.5546, 0.9186, 0.756], ["O", 0.1359, 0.7963, 0.9602], ["Sc", 0.9427, 0.9073, 0.7879]]}, "structure_after_r2scan": {"lattice_angstrom": [[9.567, 5.524, 0.0], [-9.567, 5.524, 0.0], [0.0, 0.0, 45.557]], "sites_fractional": [["Ga", 0.0005, 0.504, 0.6153], ["Ga", 0.1669, 0.8425, 0.6158], ["Ga", 0.9993, 0.9996, 0.6164], ["Ga", 0.1676, 0.3333, 0.6078], ["Ga", 0.3373, 0.6704, 0.6149], ["Ga", 0.3366, 0.1719, 0.6201], ["Ga", 0.5039, 0.5034, 0.6184], ["Ga", 0.669, 0.8367, 0.6155], ["Ga", 0.5032, 0.006, 0.6159], ["Ga", 0.6666, 0.3351, 0.6173], ["Ga", 0.8349, 0.6709, 0.6153], ["Ga", 0.8325, 0.1714, 0.6165], ["N", 0.169, 0.672, 0.6023], ["N", 0.336, 0.0072, 0.6027], ["N", 0.1683, 0.1662, 0.6022], ["N", 0.3361, 0.5016, 0.6019], ["N", 0.5021, 0.8373, 0.6014], ["N", 0.5006, 0.3369, 0.6032], ["N", 0.6664, 0.6686, 0.6017], ["N", 0.8355, 0.0059, 0.602], ["N", 0.6692, 0.172, 0.6014], ["N", 0.8338, 0.502, 0.6019], ["N", 0.9997, 0.8362, 0.6009], ["N", 0.0015, 0.3372, 0.6015], ["Ga", 0.1669, 0.668, 0.5593], ["Ga", 0.3341, 0.0015, 0.5598], ["Ga", 0.1673, 0.1639, 0.5587], ["Ga", 0.3363, 0.5022, 0.5583], ["Ga", 0.501, 0.8348, 0.559], ["Ga", 0.5, 0.3336, 0.5602], ["Ga", 0.6666, 0.6668, 0.5593], ["Ga", 0.8336, 0.0007, 0.5594], ["Ga", 0.6668, 0.1676, 0.5591], ["Ga", 0.8324, 0.4999, 0.5592], ["Ga", 0.9997, 0.8332, 0.5587], ["Ga", 0.998, 0.3335, 0.5581], ["N", 0.0, 0.5, 0.5448], ["N", 0.1667, 0.8333, 0.5448], ["N", 0.0, 0.0, 0.5448], ["N", 0.1667, 0.3333, 0.5448], ["N", 0.3333, 0.6667, 0.5448], ["N", 0.3333, 0.1667, 0.5448], ["N", 0.5, 0.5, 0.5448], ["N", 0.6667, 0.8333, 0.5448], ["N", 0.5, 0.0, 0.5448], ["N", 0.6667, 0.3333, 0.5448], ["N", 0.8333, 0.6667, 0.5448], ["N", 0.8333, 0.1667, 0.5448], ["Ga", 0.0, 0.5, 0.5019], ["Ga", 0.1667, 0.8333, 0.5019], ["Ga", 0.0, 0.0, 0.5019], ["Ga", 0.1667, 0.3333, 0.5019], ["Ga", 0.3333, 0.6667, 0.5019], ["Ga", 0.3333, 0.1667, 0.5019], ["Ga", 0.5, 0.5, 0.5019], ["Ga", 0.6667, 0.8333, 0.5019], ["Ga", 0.5, 0.0, 0.5019], ["Ga", 0.6667, 0.3333, 0.5019], ["Ga", 0.8333, 0.6667, 0.5019], ["Ga", 0.8333, 0.1667, 0.5019], ["N", 0.1667, 0.6667, 0.4878], ["N", 0.3333, 1.0, 0.4878], ["N", 0.1667, 0.1667, 0.4878], ["N", 0.3333, 0.5, 0.4878], ["N", 0.5, 0.8333, 0.4878], ["N", 0.5, 0.3333, 0.4878], ["N", 0.6667, 0.6667, 0.4878], ["N", 0.8333, 1.0, 0.4878], ["N", 0.6667, 0.1667, 0.4878], ["N", 0.8333, 0.5, 0.4878], ["N", 0.0, 0.8333, 0.4878], ["N", 1.0, 0.3333, 0.4878], ["Ga", 0.1667, 0.6667, 0.4449], ["Ga", 0.3333, 1.0, 0.4449], ["Ga", 0.1667, 0.1667, 0.4449], ["Ga", 0.3333, 0.5, 0.4449], ["Ga", 0.5, 0.8333, 0.4449], ["Ga", 0.5, 0.3333, 0.4449], ["Ga", 0.6667, 0.6667, 0.4449], ["Ga", 0.8333, 1.0, 0.4449], ["Ga", 0.6667, 0.1667, 0.4449], ["Ga", 0.8333, 0.5, 0.4449], ["Ga", 0.0, 0.8333, 0.4449], ["Ga", 1.0, 0.3333, 0.4449], ["N", 0.0, 0.5, 0.4308], ["N", 0.1667, 0.8333, 0.4308], ["N", 0.0, 0.0, 0.4308], ["N", 0.1667, 0.3333, 0.4308], ["N", 0.3333, 0.6667, 0.4308], ["N", 0.3333, 0.1667, 0.4308], ["N", 0.5, 0.5, 0.4308], ["N", 0.6667, 0.8333, 0.4308], ["N", 0.5, 0.0, 0.4308], ["N", 0.6667, 0.3333, 0.4308], ["N", 0.8333, 0.6667, 0.4308], ["N", 0.8333, 0.1667, 0.4308], ["Ga", 0.0, 0.5, 0.3878], ["Ga", 0.1667, 0.8333, 0.3878], ["Ga", 0.0, 0.0, 0.3878], ["Ga", 0.1667, 0.3333, 0.3878], ["Ga", 0.3333, 0.6667, 0.3878], ["Ga", 0.3333, 0.1667, 0.3878], ["Ga", 0.5, 0.5, 0.3878], ["Ga", 0.6667, 0.8333, 0.3878], ["Ga", 0.5, 0.0, 0.3878], ["Ga", 0.6667, 0.3333, 0.3878], ["Ga", 0.8333, 0.6667, 0.3878], ["Ga", 0.8333, 0.1667, 0.3878], ["N", 0.1667, 0.6667, 0.3738], ["N", 0.3333, 1.0, 0.3738], ["N", 0.1667, 0.1667, 0.3738], ["N", 0.3333, 0.5, 0.3738], ["N", 0.5, 0.8333, 0.3738], ["N", 0.5, 0.3333, 0.3738], ["N", 0.6667, 0.6667, 0.3738], ["N", 0.8333, 1.0, 0.3738], ["N", 0.6667, 0.1667, 0.3738], ["N", 0.8333, 0.5, 0.3738], ["N", 0.0, 0.8333, 0.3738], ["N", 1.0, 0.3333, 0.3738], ["H", 0.3333, 1.0, 0.3514], ["H", 0.1667, 0.1667, 0.3514], ["H", 0.3333, 0.5, 0.3514], ["H", 0.5, 0.8333, 0.3514], ["H", 0.6667, 0.6667, 0.3514], ["H", 0.6667, 0.1667, 0.3514], ["H", 0.8333, 0.5, 0.3514], ["H", 0.0, 0.8333, 0.3514], ["H", 1.0, 0.3333, 0.3514], ["Ga", 0.9974, 0.4905, 0.9989], ["Ga", 0.1615, 0.8275, 0.0], ["Ga", 0.9995, 0.9956, 0.9999], ["Ga", 0.1662, 0.3277, 0.0014], ["Ga", 0.3305, 0.6631, 0.0022], ["Ga", 0.3327, 0.166, 0.9997], ["Ga", 0.5022, 0.5013, 0.9984], ["Ga", 0.6683, 0.8317, 0.0014], ["Ga", 0.4987, 0.9992, 0.0004], ["Ga", 0.6658, 0.3301, 0.9989], ["Ga", 0.83, 0.6626, 0.9972], ["Ga", 0.8302, 0.1608, 0.0024], ["N", 0.1615, 0.6609, 0.0143], ["N", 0.3294, 0.9965, 0.0133], ["N", 0.1659, 0.1618, 0.0144], ["N", 0.3342, 0.4962, 0.0145], ["N", 0.4989, 0.8319, 0.0141], ["N", 0.5002, 0.3336, 0.0131], ["N", 0.6671, 0.6633, 0.0138], ["N", 0.8356, 0.9963, 0.0152], ["N", 0.6642, 0.1656, 0.0149], ["N", 0.8331, 0.4977, 0.0123], ["N", 0.9948, 0.827, 0.0135], ["N", 0.0002, 0.3287, 0.0146], ["Ga", 0.1653, 0.6657, 0.057], ["Ga", 0.3326, 0.9996, 0.0566], ["Ga", 0.1665, 0.1658, 0.0571], ["Ga", 0.3341, 0.4993, 0.0571], ["Ga", 0.5001, 0.8336, 0.0571], ["Ga", 0.5002, 0.3339, 0.0563], ["Ga", 0.667, 0.6657, 0.0566], ["Ga", 0.8343, 0.9995, 0.0574], ["Ga", 0.6661, 0.1671, 0.0572], ["Ga", 0.8334, 0.5002, 0.0559], ["Ga", 0.9986, 0.832, 0.0565], ["Ga", 0.0005, 0.3334, 0.0572], ["N", 0.0, 0.5, 0.0711], ["N", 0.1667, 0.8333, 0.0711], ["N", 0.0, 0.0, 0.0711], ["N", 0.1667, 0.3333, 0.0711], ["N", 0.3333, 0.6667, 0.0711], ["N", 0.3333, 0.1667, 0.0711], ["N", 0.5, 0.5, 0.0711], ["N", 0.6667, 0.8333, 0.0711], ["N", 0.5, 0.0, 0.0711], ["N", 0.6667, 0.3333, 0.0711], ["N", 0.8333, 0.6667, 0.0711], ["N", 0.8333, 0.1667, 0.0711], ["Ga", 0.0, 0.5, 0.114], ["Ga", 0.1667, 0.8333, 0.114], ["Ga", 0.0, 0.0, 0.114], ["Ga", 0.1667, 0.3333, 0.114], ["Ga", 0.3333, 0.6667, 0.114], ["Ga", 0.3333, 0.1667, 0.114], ["Ga", 0.5, 0.5, 0.114], ["Ga", 0.6667, 0.8333, 0.114], ["Ga", 0.5, 0.0, 0.114], ["Ga", 0.6667, 0.3333, 0.114], ["Ga", 0.8333, 0.6667, 0.114], ["Ga", 0.8333, 0.1667, 0.114], ["N", 0.1667, 0.6667, 0.1281], ["N", 0.3333, 1.0, 0.1281], ["N", 0.1667, 0.1667, 0.1281], ["N", 0.3333, 0.5, 0.1281], ["N", 0.5, 0.8333, 0.1281], ["N", 0.5, 0.3333, 0.1281], ["N", 0.6667, 0.6667, 0.1281], ["N", 0.8333, 1.0, 0.1281], ["N", 0.6667, 0.1667, 0.1281], ["N", 0.8333, 0.5, 0.1281], ["N", 0.0, 0.8333, 0.1281], ["N", 1.0, 0.3333, 0.1281], ["Ga", 0.1667, 0.6667, 0.171], ["Ga", 0.3333, 1.0, 0.171], ["Ga", 0.1667, 0.1667, 0.171], ["Ga", 0.3333, 0.5, 0.171], ["Ga", 0.5, 0.8333, 0.171], ["Ga", 0.5, 0.3333, 0.171], ["Ga", 0.6667, 0.6667, 0.171], ["Ga", 0.8333, 1.0, 0.171], ["Ga", 0.6667, 0.1667, 0.171], ["Ga", 0.8333, 0.5, 0.171], ["Ga", 0.0, 0.8333, 0.171], ["Ga", 1.0, 0.3333, 0.171], ["N", 0.0, 0.5, 0.1851], ["N", 0.1667, 0.8333, 0.1851], ["N", 0.0, 0.0, 0.1851], ["N", 0.1667, 0.3333, 0.1851], ["N", 0.3333, 0.6667, 0.1851], ["N", 0.3333, 0.1667, 0.1851], ["N", 0.5, 0.5, 0.1851], ["N", 0.6667, 0.8333, 0.1851], ["N", 0.5, 0.0, 0.1851], ["N", 0.6667, 0.3333, 0.1851], ["N", 0.8333, 0.6667, 0.1851], ["N", 0.8333, 0.1667, 0.1851], ["Ga", 0.0, 0.5, 0.228], ["Ga", 0.1667, 0.8333, 0.228], ["Ga", 0.0, 0.0, 0.228], ["Ga", 0.1667, 0.3333, 0.228], ["Ga", 0.3333, 0.6667, 0.228], ["Ga", 0.3333, 0.1667, 0.228], ["Ga", 0.5, 0.5, 0.228], ["Ga", 0.6667, 0.8333, 0.228], ["Ga", 0.5, 0.0, 0.228], ["Ga", 0.6667, 0.3333, 0.228], ["Ga", 0.8333, 0.6667, 0.228], ["Ga", 0.8333, 0.1667, 0.228], ["N", 0.1667, 0.6667, 0.2421], ["N", 0.3333, 1.0, 0.2421], ["N", 0.1667, 0.1667, 0.2421], ["N", 0.3333, 0.5, 0.2421], ["N", 0.5, 0.8333, 0.2421], ["N", 0.5, 0.3333, 0.2421], ["N", 0.6667, 0.6667, 0.2421], ["N", 0.8333, 1.0, 0.2421], ["N", 0.6667, 0.1667, 0.2421], ["N", 0.8333, 0.5, 0.2421], ["N", 0.0, 0.8333, 0.2421], ["N", 1.0, 0.3333, 0.2421], ["H", 0.3333, 1.0, 0.2645], ["H", 0.1667, 0.1667, 0.2645], ["H", 0.3333, 0.5, 0.2645], ["H", 0.5, 0.8333, 0.2645], ["H", 0.6667, 0.6667, 0.2645], ["H", 0.6667, 0.1667, 0.2645], ["H", 0.8333, 0.5, 0.2645], ["H", 0.0, 0.8333, 0.2645], ["H", 1.0, 0.3333, 0.2645], ["Al", 0.3248, 0.4922, 0.9486], ["Al", 0.4583, 0.7994, 0.7892], ["O", 0.285, 0.877, 0.7553], ["O", 0.3303, 0.367, 0.7181], ["O", 0.0553, 0.2181, 0.9073], ["O", 0.7338, 0.5629, 0.7102], ["O", 0.3521, 0.6221, 0.8592], ["Sc", 0.8811, 0.6121, 0.7425], ["O", 0.3386, 0.1753, 0.9586], ["O", 0.3353, 0.8126, 0.7009], ["Sc", 0.6752, 0.1595, 0.8801], ["Sc", 0.8939, 0.0367, 0.8866], ["O", 0.1619, 0.3521, 0.8281], ["O", 0.3539, 0.1176, 0.8411], ["O", 0.8353, 0.8593, 0.7043], ["O", 0.8682, 0.0531, 0.8094], ["O", 0.5208, 0.7059, 0.8125], ["O", 0.5054, 0.0125, 0.9598], ["O", 0.5026, 0.5255, 0.6584], ["Sc", 0.1554, 0.9814, 0.8489], ["O", 0.1837, 0.5239, 0.7025], ["Al", 0.3865, 0.6749, 0.8964], ["O", 0.6955, 0.5873, 0.8973], ["O", 0.0856, 0.5012, 0.8719], ["O", 0.0453, 0.5817, 0.7565], ["O", 0.591, 0.4854, 0.8378], ["Sc", 0.487, 0.2998, 0.8617], ["O", 0.4822, 0.0314, 0.8995], ["O", 0.4386, 0.4595, 0.7887], ["Sc", 0.75, 0.1051, 0.7808], ["Sc", 0.9266, 0.2755, 0.9334], ["O", 0.828, 0.6661, 0.6555], ["O", 0.0042, 0.5046, 0.656], ["O", 0.3483, 0.3627, 0.8666], ["O", 0.1014, 0.117, 0.7845], ["O", 0.9935, 0.4602, 0.958], ["Al", 0.7379, 0.6121, 0.8593], ["O", 0.5687, 0.2993, 0.902], ["O", 0.8154, 0.1413, 0.9632], ["O", 0.3444, 0.6507, 0.7648], ["Sc", 0.4894, 0.1649, 0.9365], ["O", 0.8586, 0.0518, 0.7519], ["O", 0.5268, 0.0159, 0.6555], ["O", 0.1517, 0.8426, 0.6557], ["O", 0.2916, 0.7561, 0.9086], ["Sc", 0.1444, 0.6431, 0.9394], ["O", 0.6751, 0.8426, 0.6558], ["O", 0.5958, 0.9695, 0.8095], ["Sc", 0.3656, 0.5265, 0.6877], ["O", 0.8525, 0.5419, 0.854], ["O", 0.7317, 0.7823, 0.7716], ["O", 0.3312, 0.1898, 0.6594], ["Sc", 0.5079, 0.8518, 0.6787], ["O", 0.7341, 0.0229, 0.8621], ["O", 0.0309, 0.9943, 0.9596], ["Sc", 0.1324, 0.7744, 0.7858], ["O", 0.1876, 0.3246, 0.9603], ["Sc", 0.6851, 0.6793, 0.6822], ["Sc", 0.8283, 0.5068, 0.6797], ["Al", 0.9464, 0.5176, 0.8824], ["O", 0.8481, 0.1912, 0.6567], ["O", 0.9916, 0.9898, 0.6562], ["Al", 0.2984, 0.9107, 0.8962], ["O", 0.5373, 0.1308, 0.7769], ["O", 0.1953, 0.9876, 0.9097], ["O", 0.5554, 0.7782, 0.9099], ["Sc", 0.0653, 0.164, 0.7406], ["Sc", 0.6505, 0.1735, 0.6855], ["O", 0.8258, 0.3483, 0.7051], ["Sc", 0.0343, 0.8824, 0.6881], ["Sc", 0.6444, 0.6118, 0.7966], ["O", 0.6376, 0.2374, 0.841], ["O", 0.8128, 0.6593, 0.9554], ["Sc", 0.1682, 0.1453, 0.936], ["O", 0.6779, 0.8405, 0.9616], ["O", 0.0034, 0.1949, 0.7018], ["Sc", 0.7871, 0.4171, 0.8154], ["Sc", 0.3867, 0.4907, 0.8301], ["O", 0.1498, 0.0529, 0.7147], ["Sc", 0.2343, 0.6903, 0.7342], ["Al", 0.4575, 0.014, 0.7464], ["Sc", 0.3244, 0.4628, 0.7566], ["O", 0.3412, 0.6684, 0.6553], ["O", 0.769, 0.5303, 0.7845], ["Sc", 0.1763, 0.3739, 0.8756], ["O", 0.2913, 0.5049, 0.9119], ["O", 0.6544, 0.3261, 0.9581], ["Sc", 0.4742, 0.0594, 0.8157], ["O", 0.1168, 0.3632, 0.7629], ["O", 0.7748, 0.7543, 0.8361], ["Sc", 0.9944, 0.8193, 0.9319], ["O", 0.3298, 0.8259, 0.8104], ["O", 0.8663, 0.871, 0.9095], ["O", 0.2992, 0.6273, 0.9626], ["O", 0.7754, 0.1061, 0.9112], ["Sc", 0.6953, 0.871, 0.735], ["O", 0.2073, 0.8376, 0.8632], ["O", 0.99, 0.7979, 0.7596], ["Sc", 0.853, 0.0274, 0.6784], ["Sc", 0.9907, 0.355, 0.6883], ["Sc", 0.3411, 0.1905, 0.7013], ["Sc", 0.2101, 0.6743, 0.843], ["Sc", 0.6989, 0.8896, 0.8305], ["O", 0.8337, 0.3605, 0.9021], ["Sc", 0.6714, 0.7066, 0.9298], ["O", 0.0729, 0.5749, 0.8105], ["O", 0.5271, 0.6933, 0.7066], ["O", 0.6757, 0.0034, 0.7018], ["Sc", 0.1726, 0.6903, 0.674], ["Sc", 0.6325, 0.9624, 0.938], ["O", 0.0195, 0.6834, 0.703], ["Al", 0.0541, 0.1728, 0.8174], ["O", 0.8646, 0.3164, 0.7912], ["O", 0.4954, 0.5284, 0.9575], ["O", 0.9781, 0.6357, 0.9119], ["O", 0.0457, 0.088, 0.8529], ["Al", 0.0371, 0.4502, 0.781], ["O", 0.484, 0.1237, 0.715], ["O", 0.0718, 0.8766, 0.8134], ["O", 0.6761, 0.3354, 0.6574], ["Sc", 0.7435, 0.4657, 0.9249], ["O", 0.5532, 0.9175, 0.756], ["O", 0.1315, 0.7911, 0.9601], ["Sc", 0.9419, 0.911, 0.7857]]}, "definitions": "The barrier for holes is the channel's valence edge less the insulator's, and that for electrons is the insulator's conduction edge less the channel's. By our own rule, the glass's valence edge passes over one filled level for every 20 anions, which in oxides usually puts it 0.2 to 0.7 eV under the highest, and with nitrogen can put it further. Its conduction edge passes over up to as many empty levels that are spread over fewer than ten atoms.", "notes_on_the_results": {"known_limit": "Against 12 measured cases on GaN and SiC, ten of this method's conduction edges were within about 0.8 eV, as often high as low. MgO's was about 3 eV too low, and that of an oxide of Al and Ti 1.5 eV too high. So a change in the barrier for electrons between insulators was no better than predicting none. "}, "run_times": ["r²SCAN and HSE06 on the channel's crystal (4 atoms): 11 s on 16 vCPUs (Intel Xeon).", "melt, quench and vibrations of the glass with PET-MAD, 6 runs (110 atoms): 2,242 to 2,596 s each on 4 vCPUs (AMD EPYC).", "r²SCAN relaxation of the glass in the DFT code, 6 runs (110 atoms): 73 to 520 s each on 16 vCPUs (AMD EPYC, Intel Xeon).", "levels of the glass in the DFT code, once with HSE06 and twice with dielectric-dependent PBE0, 6 runs (110 atoms): 226 to 497 s each on 16 vCPUs (AMD EPYC, Intel Xeon).", "melt and quench of the insulator on the channel with PET-MAD, 10 runs (292 atoms): 612 to 1,667 s each on 16 vCPUs (AMD EPYC, Intel Xeon).", "r²SCAN relaxation of the stack in the DFT code, 10 runs (382 atoms): 312 to 623 s each on 16 vCPUs (AMD EPYC, Intel Xeon)."]}